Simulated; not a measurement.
{"formula": "Mg3Pd2Al7", "space_group": "R-3m", "property": "Bader charges", "method": {"name": "r²SCAN, with Bader's analysis of the density", "program": "our DFT code", "known_error": "In our tests on over 100 crystals, our DFT code's and VASP's mean charges of an element differed by 0.01 e in the median, and by about 0.3 e at most, in perchlorates, where our DFT code's match a calculation with all the electrons."}, "notes": ["Sites are numbered by element in the order of the structure's list, and are given only where an element's atoms differ by 0.05 e or more.", "A Bader charge is not an oxidation state: in a salt it's usually smaller, and in an alloy it also counts how the atoms share the space.", "Our own script averages the atoms' charges, and gives any maximum of the density on a bond between two like atoms of a non-metal or metalloid to those atoms.", "Electrons between the atoms, as in an electride, count as an atom's unless the density has a maximum there."], "values": {"mean_charges_e": {"Mg": 1.57, "Pd": -2.77, "Al": 0.12}, "charges_of_unlike_sites_e": {"Mg1": 1.62, "Mg2": 1.55, "Al1": -0.69, "Al2": 0.25}, "mean_basin_volumes_Å3": {"Mg": 7.0, "Pd": 30.1, "Al": 18.4}}, "structure": {"cell": {"a": 5.348, "c": 25.394}, "sites": [["Mg", "3a", 0, 0, 0], ["Mg", "6c", 0, 0, 0.1446], ["Pd", "6c", 0, 0, 0.334], ["Al", "3b", 0, 0, 0.5], ["Al", "18h", 0.1651, 0.8349, 0.2523]], "relaxed_in": "r²SCAN", "starting_structure": "a calculated one from the Alexandria database"}, "ground_state": {"method": "r²SCAN", "program": "our DFT code", "energy_above_hull_meV_per_atom": 92, "magnetic_order": "none"}, "run_times": {"this_property": ["Our DFT code, r²SCAN single point with Bader charges (12 atoms, 500 k-points): 63 s on 4 vCPUs (Intel Xeon)."]}}